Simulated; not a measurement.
{"formula": "Ti3Cu4Al2", "space_group": "P-3m1", "property": "altermagnetism and spin splitting", "method": {"name": "r²SCAN", "program": "dft", "known_error": "Its classing of a given order agreed with a second analysis for all 137 antiferromagnets in our tests, so it is as sure as the calculated order and structure."}, "notes": ["The remaining notes are on the crystal's structure and ground state.", "r²SCAN can give a metal moments that are too large, or that the real one lacks, and can choose the wrong order."], "caution": "The crystal's structure or ground state is in some doubt; see the notes after the results.", "values": {"is_altermagnet": false, "largest_spin_moment_within_a_sphere_μB": 0.72}, "structure": {"cell": {"a": 4.263, "c": 7.957}, "sites": [["Ti", "1a", 0, 0, 0], ["Ti", "2d", "1/3", "2/3", 0.4227], ["Cu", "2c", 0, 0, 0.3375], ["Cu", "2d", "1/3", "2/3", 0.0961], ["Al", "2d", "1/3", "2/3", 0.7782]], "relaxed_in": "r²SCAN", "starting_structure": "a calculated one from the Alexandria database"}, "ground_state": {"method": "r²SCAN", "program": "dft", "energy_above_hull_meV_per_atom": 27, "magnetic_order": "antiferromagnetic", "kind_of_order_is_decided_in_this_method": false}, "notes_on_the_results": {"notes": ["In the calculated order, spins are parallel out to 6.63 Å, and opposed in all of the Ti2–Ti2 pairs at 7.16 Å and in none at 7.38 Å. An element's sites are numbered as they come in the structure. The real crystal's pattern can be another.", "It isn't an altermagnet, since a translation takes one spin's atoms to the other's, which makes the two spins' bands the same at every k-point. None of the orders that were searched is one.", "The remaining notes are on the crystal's structure and ground state.", "The magnetic order is undecided, since the lowest states are too close to rank with confidence."]}}